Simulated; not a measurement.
{"formula": "BaGeSi3O9", "space_group": "P-6c2", "property": "point defect", "of": {"defect": "La on Ba's site"}, "method": {"name": "r²SCAN supercell at one k-point, searched from several starting structures in PBEsol, relaxed in VASP, given its energies by single points in our DFT code, corrected for its size, and set against HSE06's band edges", "program": "VASP 6.6.1 for the supercells' structures, with our DFT code for their energies, our DFT code for the band edges and the permittivity, and pydefect 0.10.1 for the correction", "known_error": "Twenty donors' levels were 0.15 eV from measured ones on average, but the seven deeper than 0.1 eV were 0.4 off and the worst 1.4; formation energies were 0.5 eV off for Schottky and Frenkel pairs, nearly all in halides, and a like calculation of neutral oxygen vacancies was 0.8 eV off. All those tests but the oxygen vacancies' had VASP's energies for the supercells, and not our DFT code's. The cells weren't relaxed again in our DFT code, which would usually change the energies only slightly. A capture's relaxation and emission peak are more sensitive to that."}, "notes": ["Charges from +1 to −1 were calculated, in a supercell of 84 atoms whose images lie 9.6 Å apart. There, at one mean-value k-point, away from Γ, VASP relaxed twelve defect structures with PBEsol, and then, with r²SCAN, the best at each charge that the defect held. A relaxation stops, often at its first step in the second functional, once it is predicted to gain under 4 meV more in the first or 8 meV in the second, and that gain is counted. One that runs out of steps may have up to 50 meV left. The size correction (after Kumagai and Oba) uses a static permittivity of 7.6 to 8.5 by axis.", "This La has its usual valence at a charge of +1, so at −1 the last electrons may be trapped on the host's atoms beside it. Only the nearest neighbours are listed, so longer bonds may be left out. HSE06 often makes so wide a gap too narrow, by a few tenths of an eV or, in the widest, by over 2 eV, so levels may lie further from one edge or both than is given, and one just inside the true gap may be missed. The edges' error also passes into the formation energies of charged states, and of those with a shallow or localised carrier.", "The remaining notes are on the crystal's structure and ground state.", "The gap in r²SCAN is typically 20 to 30% too narrow, by our tests."], "caution": "Some of these results are doubtful; see the notes after them.", "structure": {"cell": {"a": 6.599, "c": 9.572}, "sites": [["Ba", "2a", 0, 0, 0], ["Ge", "2c", "1/3", "2/3", 0], ["Si", "6k", 0.4529, 0.039, 0.25], ["O", "6k", 0.4075, 0.2635, 0.25], ["O", "12l", 0.1013, 0.4281, 0.1097]], "relaxed_in": "r²SCAN", "starting_structure": "a calculated one from the Materials Cloud three-dimensional crystals database, as copied in the data set Massive Atomic Diversity"}, "values": {"host_band_gap_eV": 6.0, "stable_charges": [1, -1], "further_charges_may_be_stable": true, "transition_levels": [{"charges": "+1/-1", "above_valence_band_eV": 4.94, "below_conduction_band_eV": 1.06}], "formation_energy_with_fermi_level_at_valence_band_top_eV": {"+1": -2.3, "0": 2.69, "-1": 7.58}, "formation_energy_with_fermi_level_in_mid_gap_eV": 0.7, "growth_for_these_energies": {"favours_the_defect": "most", "chemical_potentials_from_elements_at_0_K_eV": {"La": -6.04, "Ba": -4.84}, "in_equilibrium_with": ["elemental Ge", "solid SiO₂ from the Materials Project", "solid GeO₂ from the Materials Project", "solid La₂Si₂O₇ from the Materials Project"]}, "capture_of_a_carrier": {"charge_before": -1, "captures": "hole", "zero_phonon_line_eV": 4.89, "relaxation_energy_eV": 2.21, "mean_phonon_energy_meV": 53, "huang_rhys_factor": null, "classical_barrier_to_nonradiative_capture_eV": 0.81, "emission_peak_if_radiative_eV": 2.68, "emission_width_at_300_K_eV": 0.92}}, "ground_state": {"method": "r²SCAN", "program": "our DFT code", "energy_above_hull_meV_per_atom": 0, "magnetic_order": "none"}, "notes_on_the_results": {"notes": ["Aligned by the mean electrostatic potential, HSE06's valence-band top lies 0.86 eV below r²SCAN's, and its conduction-band bottom 0.33 eV above r²SCAN's, whose gap is 4.80 eV with the supercell's settings. Unless it is said below, a deep level stays put while those edges move, so its depth changes by that edge's shift.", "The formation energies and levels are from single points in our DFT code with r²SCAN, at the same k-point, on the structures that VASP relaxed: the perfect cell's and the defect's at charges of +1, 0 and −1. The elements' energies are our DFT code's too, as the chemical potentials are. The structures, the spins, the orbitals that decide which states count and the relaxation that follows a capture are VASP's. So are r²SCAN's own gap and band edges above, and the energy by which the perfect crystal traps a carrier, which therefore compares only roughly with the energies here.", "The level (+1/−1) takes more than one electron at once, but there the charge 0 lies 0.05 eV higher, so near that a negative U isn't shown.", "At a charge of +1, it has 12 O at 2.56 to 3.45 Å, where Ba had 12 O at 2.76 to 3.36 Å. At a charge of −1, it has 10 O at 2.18 to 3.49 Å, where Ba had 12 O at 2.76 to 3.36 Å (of which 2 O are now 3.90 to 4.19 Å away), and one O atom has moved 1.1 Å towards the defect's site.", "At a charge of −1 the defect can capture a hole from the valence-band top, which frees 4.89 eV. The atoms then move, by 11.2 amu^½ Å in mass-weighted distance, and give 2.21 eV to phonons, so the emission peaks at 2.68 eV. Of that relaxation, 0.33 eV is the correction for the cell's size, mostly for the ions' polarisation beyond it. The motion and its forces are only those within the cell. By the forces that set off that motion, the phonons' mean energy is 53 meV, and so the Huang–Rhys factor is 41. That makes the band 0.81 eV wide at half its height in the cold, and 0.92 eV at 300 K. The two states' parabolas cross 0.81 eV up, which is the classical barrier to capture without light. Any error in HSE06's gap passes into these energies. This capture is at the level (0/−1), 4.89 eV above the valence-band top and 1.11 eV below the conduction-band bottom. That isn't among the levels above, since the state at a charge of 0 misses being stable by 0.05 eV where it comes nearest. In that state, with one unpaired electron and 68% of the atoms' spin on one La, it has 12 O at 2.62 to 3.49 Å, where Ba had 12 O at 2.76 to 3.36 Å. Stiff modes rule the phonons' mean energy, and far softer ones the atoms' motion, so that Huang–Rhys factor can't be trusted. The hole is taken from its band's edge, though by this method it first traps itself in this crystal, by 0.69 eV, which would lower the zero-phonon line by as much. In our tests in GaN, this method's emission peaks were 0.15 to 0.9 eV too low.", "Where La has a partly filled d or f shell, its levels are less sure, since r²SCAN misplaces such a shell. At a charge of −1 the extra electrons spread widely from each of the search's usual starting structures that settled in PBEsol, whose conduction band lies too low. So four distorted starting structures were relaxed again at a k-point where that band lies 0.82 eV higher. The lowest structure that kept those electrons localised was relaxed in r²SCAN at the usual k-point, and kept them there too.", "O₂ is taken as no richer than at 1000 K and 1 bar, and all else is at 0 K. With the Fermi level less than 2.30 eV above the valence-band top its energy is below zero, so it would form until it had pushed the Fermi level back."]}, "run_times": {"this_property": ["Our DFT code, r²SCAN single point, 5 runs: from 13 s (28 atoms, 48 k-points) to 58 s (84 atoms, 1 k-point, spin-polarised) on 4 vCPUs, summing to 2.2 min.", "Our DFT code, HSE06 single point with band energies (28 atoms, 18 k-points, bands at 1 k-point): 77 s on 16 vCPUs (AMD EPYC).", "Our DFT code, r²SCAN single point with band energies (28 atoms, 75 k-points, bands at 4 k-points): 19 s on 4 vCPUs (AMD EPYC).", "Our DFT code, r²SCAN DFPT Γ-point phonons, permittivity and Born charges with their ground state (28 atoms, 48 k-points, further k-points of its own for the field's response): 85 s on 16 vCPUs (AMD EPYC).", "pydefect, finite-size charge corrections, 13 runs: 2 to 3 s each on 4 vCPUs (AMD EPYC), summing to 28 s.", "Its runs, timed or not, include those on the perfect crystal, and any on an element, but not those behind its hull of competing phases."]}}